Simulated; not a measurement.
{"formula": "C9H13AgBr2N4S", "space_group": "P-1", "property": "relaxed structure and formation energy", "method": {"name": "r²SCAN+rVV10", "program": "dft", "known_error": "On molecular and organic crystals with hydrogen in our tests, none with a Hubbard U, it put 14 formation energies 0.1 eV per atom below their measured enthalpies, and made volumes 5% too small, on average. Its competing phases and elements may have used any of our builds. Put on one zero, their energies agreed within 0.13 meV per atom in nine of ten, but about one magnetic run in fifty ended in another state."}, "notes": ["The hull is built from a list of measured and predicted phases of these elements, in the same method. Most of those were relaxed by a learned potential and then loosely by DFT, which in a few left the potential's cell as it was.", "In our tests the cohesive energies of 22 transition metals missed by 0.4 eV per atom on average, and a compound carries its elements' errors in proportion.", "The formation energy leaves out zero-point energy, which matters with so much hydrogen.", "The cohesive energy is relative to free atoms, and not to free molecules.", "An organic compound can lie far above the hull and still keep, since its bonds change only over high barriers.", "The groups are judged by their atoms' distances, and leave out bonds to metals.", "A label such as C1 counts that element's sites, in the structure's order.", "The formation energy is relative to fcc Ag, graphite, N₂ molecules, H₂ molecules, orthorhombic S₈ and solid Br₂.", "Our list of phases has no other structure of this formula, so none was compared.", "r²SCAN+rVV10 puts Cu's and Ag's filled d levels too high, so such a compound's gap is typically 0.6 to 1.1 eV too narrow, and can close."], "values": {"formation_energy_eV_per_atom": -0.119, "energy_above_hull_meV_per_atom": 214, "cohesive_energy_eV_per_atom": 4.39, "band_gap_eV": 3.26, "gap_is_direct": false, "least_direct_gap_eV": 3.29, "density_g_per_cm3": 2.22, "volume_Å3_per_atom": 11.87, "magnetic_order": "none", "covalent_groups_of_non_metals_per_formula_unit": {"C9H13N4S": 1}, "dimensions_of_bonding": 0, "is_polar": false, "nearest_neighbours_Å": {"C–H": 1.08, "C–N": 1.33, "C–S": 1.69, "H–Br": 2.56, "Ag–S": 2.59, "Ag–Br": 2.68}, "neighbours": {"Ag": "1 S at 2.59 Å, 3 Br (2 at 2.68 and 1 at 2.79 Å) and 1 Ag at 3.05 Å [AgSBr₃ tetrahedron, angles 100 to 115°]", "C1 and C5": "3 H at 1.09 Å and 1 N at 1.45 Å", "C2": "1 H at 1.08 Å and 2 N at 1.33 and 1.34 Å (N–C–N 108°)", "C3, C4, C7 and C8": "1 H at 1.08 Å, 1 C at 1.35 to 1.36 Å and 1 N at 1.37 to 1.38 Å (C–C–N 106 to 108°)", "C6": "2 N at 1.35 and 1.37 Å (105° apart) and 1 S at 1.69 Å", "C9": "2 H at 1.09 Å (111° apart) and 2 N at 1.44 and 1.46 Å (N–C–N 112°)", "N1, N2, N3 and N4": "3 C at 1.33 to 1.46 Å", "H1, H2, H3, H4, H5, H6, H7, H8, H9, H10, H11, H12 and H13": "1 C at 1.08 to 1.09 Å", "S": "1 C at 1.69 Å and 1 Ag at 2.59 Å (C–S–Ag 96°)", "Br1": "2 Ag at 2.68 and 2.79 Å (68° apart)", "Br2": "1 H at 2.56 Å (bonded to another atom) and 1 Ag at 2.68 Å"}, "lowest_mixture_of_other_formulas": [{"formula": "NH4Br", "space_group": "P-43m", "share_of_atoms": 0.4, "formation_energy_eV_per_atom": -0.6, "structure_is_from": "the Materials Project"}, {"formula": "C", "share_of_atoms": 0.283}, {"formula": "(NH4)2S", "space_group": "Fm-3m", "share_of_atoms": 0.183, "formation_energy_eV_per_atom": -0.377, "structure_is_from": "OQMD"}, {"formula": "C3H6N6", "space_group": "P2_1/c", "share_of_atoms": 0.083, "formation_energy_eV_per_atom": -0.23}, {"formula": "Ag2S", "space_group": "P2_1/c", "share_of_atoms": 0.05, "formation_energy_eV_per_atom": -0.107, "structure_is_from": "the Materials Project"}], "energy_above_that_mixture_meV_per_atom": 214}, "structure": {"cell": {"a": 9.312, "b": 9.339, "c": 10.172, "alpha": 66.6, "beta": 68.75, "gamma": 64.39}, "sites": [["Ag", "2i", 0.0086, 0.4216, 0.1615], ["C", "2i", 0.089, 0.8525, 0.2869], ["C", "2i", 0.1622, 0.9224, 0.6427], ["C", "2i", 0.196, 0.0895, 0.7241], ["C", "2i", 0.3453, 0.9765, 0.6886], ["C", "2i", 0.3811, 0.207, 0.9037], ["C", "2i", 0.3868, 0.4781, 0.7231], ["C", "2i", 0.4319, 0.4839, 0.206], ["C", "2i", 0.4532, 0.6292, 0.1171], ["C", "2i", 0.4503, 0.7374, 0.584], ["N", "2i", 0.0848, 0.0525, 0.6952], ["N", "2i", 0.3213, 0.8739, 0.6377], ["N", "2i", 0.4368, 0.3482, 0.838], ["N", "2i", 0.4692, 0.5812, 0.696], ["H", "2i", 0.1104, 0.7526, 0.3879], ["H", "2i", 0.1061, 0.8636, 0.6128], ["H", "2i", 0.1262, 0.8008, 0.1962], ["H", "2i", 0.1554, 0.9348, 0.2635], ["H", "2i", 0.1578, 0.1926, 0.7663], ["H", "2i", 0.2495, 0.2496, 0.9143], ["H", "2i", 0.3559, 0.4214, 0.2095], ["H", "2i", 0.4001, 0.7175, 0.0259], ["H", "2i", 0.4048, 0.1458, 0.0133], ["H", "2i", 0.4199, 0.7304, 0.4934], ["H", "2i", 0.4662, 0.9571, 0.6946], ["H", "2i", 0.4354, 0.2372, 0.4537], ["H", "2i", 0.4451, 0.1216, 0.8359], ["S", "2i", 0.2511, 0.5072, 0.6327], ["Br", "2i", 0.1038, 0.6842, 0.9916], ["Br", "2i", 0.2286, 0.1677, 0.3058]], "relaxed_in": "r²SCAN+rVV10", "before_relaxation": {"source": "a measured one from the Crystallography Open Database", "space_group": "P-1", "cell": {"a": 9.342, "b": 9.452, "c": 10.264, "alpha": 66.58, "beta": 68.91, "gamma": 64.23}, "sites": [["Ag", "2i", 0.0071, 0.416, 0.1733], ["C", "2i", 0.0913, 0.8591, 0.276], ["C", "2i", 0.1621, 0.9233, 0.6477], ["C", "2i", 0.1946, 0.0831, 0.7342], ["C", "2i", 0.3427, 0.9745, 0.6972], ["C", "2i", 0.389, 0.2141, 0.9007], ["C", "2i", 0.3923, 0.4836, 0.7213], ["C", "2i", 0.4294, 0.4776, 0.2068], ["C", "2i", 0.4488, 0.6201, 0.1201], ["C", "2i", 0.45, 0.743, 0.5852], ["N", "2i", 0.0839, 0.0486, 0.7033], ["N", "2i", 0.3202, 0.8758, 0.6426], ["N", "2i", 0.4431, 0.3554, 0.8346], ["N", "2i", 0.472, 0.5867, 0.695], ["H", "2i", 0.1133, 0.7699, 0.365], ["H", "2i", 0.1139, 0.8754, 0.6168], ["H", "2i", 0.1272, 0.8133, 0.1945], ["H", "2i", 0.1506, 0.9323, 0.2547], ["H", "2i", 0.1709, 0.1679, 0.7743], ["H", "2i", 0.2732, 0.2498, 0.9017], ["H", "2i", 0.3614, 0.4295, 0.2022], ["H", "2i", 0.3976, 0.6919, 0.0414], ["H", "2i", 0.4041, 0.1622, 0.0008], ["H", "2i", 0.4227, 0.7383, 0.5027], ["H", "2i", 0.4433, 0.9672, 0.7068], ["H", "2i", 0.4465, 0.2339, 0.452], ["H", "2i", 0.4532, 0.135, 0.8441], ["S", "2i", 0.259, 0.5109, 0.629], ["Br", "2i", 0.0989, 0.6737, 0.9941], ["Br", "2i", 0.2281, 0.1617, 0.3097]]}}, "measured": ["Measured at 100 K: a = 9.342 Å, b = 9.452 Å, c = 10.264 Å, α = 66.58°, β = 68.91° and γ = 64.23° (Slivarichova et al., Organometallics, 2012; COD 4079248). The relaxed volume is 2.4% smaller. In the measured cell, the relaxed fractional coordinates put every atom but H within 0.12 Å of its measured place, and every H within 0.24 Å. A measured place of H is often rough, above all where it was found with X-rays, which hardly see H and put it too near the atom that it is bonded to."], "notes_on_the_results": {"notes": ["DFT reaches this structure both by itself and after a learned potential has taken the relaxation's first steps. No distortion of lower symmetry was looked for, except any that an order of spins or orbitals brings, so the crystal may be unstable against one.", "Through its 1 S and 3 Br, Ag shares an edge with 1 Ag. That count leaves out C and N.", "The strongest bonds, judged by their lengths, form separate Ag₂C₁₈N₈H₂₆S₂Br₄ groups, and the shortest contact between those is H–H at 2.29 Å. Between atoms other than H it is C–Br at 3.29 Å.", "No moments survive from a start with parallel spins.", "The band gap is indirect, from the zone-boundary point k = (0.5, 0.5, 0.5) to the zone-boundary point k = (0.5, 0.5, 0). The least direct gap lies at a point near k = (0.31, 0.31, −0.32). Here k is in the reciprocal axes of the conventional cell."]}, "run_times": {"relaxation_and_ground_state": ["The learned potential PET-MAD, first guess at the structure, which DFT may not use (60 atoms): 34 s on 4 vCPUs (Intel Xeon).", "r²SCAN+rVV10 single point, 2 runs (60 atoms, spin-polarised): 32 s (12 k-points) and 36 s (18 k-points) on 16 vCPUs (Intel Xeon).", "r²SCAN+rVV10 relaxation, 3 runs (60 atoms): from 17 s (60 k-points, 2 steps) to 77 s (12 k-points, 13 steps) on 16 vCPUs, summing to 2.0 min.", "r²SCAN+rVV10 single point with band energies, 3 runs (60 atoms, 18 k-points): from 20 s (bands at 15 k-points) to 46 s (bands at 53 k-points) on 16 vCPUs, summing to 88 s.", "Together these used 75 vCPU-minutes."]}}